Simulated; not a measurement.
{"film": "amorphous In–Ga–Zn oxide (In:Ga:Zn = 10:1:1)", "defect": "one N in place of an O", "series": "N atoms in place of O in amorphous In–Ga–Zn oxide (In:Ga:Zn = 10:1:1), from site to site", "method": "Plane-wave PAW DFT in our DFT code, at the one k-point (¼, ¼, ¼) and at the film's own fixed lattice. r²SCAN found the structures, with the middle of a smooth cutoff at 330 eV in the searches and then at 540 eV. HSE06, DD-PBE0 and HISS are single points at those structures, at 510 eV. DD-PBE0 has 1/ε∞ = 0.25 of exact exchange, by the film's calculated ε∞, and HISS is a double range-separated hybrid. An even number of electrons was relaxed without spin, and then tested for a lower magnetic state in r²SCAN, but not in the hybrids. \"HSE06, relaxed\" is no single point, but has each structure converged again in HSE06. At each charge DFT relaxed starting structures about the site. Where a first round of those gave a form of the wanted sort, with an even number of electrons, a learned potential proposed more. The lowest form of that sort was taken, which needn't be the lowest in the cell. Where hops were searched, it then settled, step by step, into any lower minimum that it reaches with its charge kept, either over less than 0.2 eV or, if that minimum is no hop away, by a way no higher than its lowest hop. The film wasn't annealed about it. At −1 it's the ion N³⁻ at the chosen O's site, or within 2.5 Å of it. At 0 that N has one hole, and at +1 it's bonded to a neighbouring O, wherever the two then lie. A lone N with two holes, or one that is bonded to several O, wasn't searched. A single hole counts as trapped if two atoms have at least 0.45 of its spin in r²SCAN, by Hirshfeld's moments. r²SCAN tends to spread a hole, and to distort the film too little about it. It may find none where a hybrid would, and the hybrids' single points may bind one too weakly. That, or a missed form, would make the correlation energy U too low. A formation energy has the Fermi level at the same method's conduction edge, counts N from ½N₂ and O from ½O₂ at rest, and has Kumagai and Oba's correction for a charge's images. A level (q/q′) is the Fermi level at which those charges' lowest forms tie. Unless they say otherwise, levels are counted from the same method's conduction edge in the perfect cell, with its atoms at rest, so a positive one is in the band. The valence edge is that cell's highest filled level, and a level under it means that the holes would rather be in the band. Two charges' forms may lie at different places, and what is calculated from both then includes the energy of that move. The edges are from a 2×2×2 mesh through Γ. Electrons that spread over more than a quarter of the atoms are the band's, and give no value. Atoms' charges and spins, lengths and harmonic wavenumbers are r²SCAN's, the last with all but the defect's own atoms held. A free energy adds the ideal gases, those atoms' modes and an O₂'s spin states, less the chosen O's three modes for each O of the film that those atoms include or replace, and no other change in the film's vibrations or edges. To see whether the glass itself had relaxed, each of r²SCAN's forms was undone and relaxed, which can miss a gain. A form one hop away wasn't, and may include one. It's the end of a hop that was recorded, and others may end lower. In, Ga and Zn count as bonded to O, F or N within 2.65, 2.35 and 2.5 Å, and to Cl within 0.35 more. Two anions are bonded within 2.1 Å, or 2.3 with Cl. A metal's count of O leaves out an added O₂. Its bond to O is broken or made if it passes that length by 0.15 Å on both sides. Coordinates are in Å from the middle of the defect's anions, or from the O that has most of a lone hole, as are a form's distances to the chosen site and to other forms. The film's change leaves out any atom that is added or taken out, with its bonds.", "film's_making": "The film is modelled by 7 cubic, periodic and stoichiometric cells of 177 atoms, with no surface and no hydrogen of their own. A learned potential cooled each from a melt, at 30 K/ps from 1,900 to 700 K, at no pressure. Most compositions were cooled more slowly, but those like this one then tend to crystallise. 1 more of this film's cells was dropped for beginning to crystallise. r²SCAN relaxed the cells to zero pressure, though a cube keeps a shear stress of about 1 GPa, and aged them: it put a vacancy (neutral, and +2) or a proton at each O, or a hydride beside each metal atom, relaxed, undid that and relaxed again, and kept any form that was over 0.04 eV lower with no O–O or metal–metal bond. A wider search can still find lower ones. A sputtered or ALD film isn't made so, and its structure may differ.", "known_errors": "At 30 sites of ten such defects in three compositions, r²SCAN's search was repeated with up to twice the starts and other random shakes. Of their 55 forms, 51 kept their energy within 0.05 eV. The other four differed by 0.3 to 0.5 eV (20 to 35% of r²SCAN's mean gap), two each way, so a search can miss a lower form. In cells four times as large, relaxed again in r²SCAN at the lower cutoff and with no new search, 55 formation energies moved by 0.13 eV, and 39 levels by 0.12 (root mean squares; both about 9% of that gap). Those of charged added O, of two holes and of two trapped electrons moved by up to 0.5. At the same structures, 16 r²SCAN levels differed in VASP by 0.04 eV, and 47 formation energies by 0.08 (root mean squares; 3 and 6% of that gap). From each method's conduction edge, 27 two-electron levels of added O, and of N, F or Cl in an O's place, lay on average 0.60 eV higher in r²SCAN than in the RPA with G₀W₀'s edge, and 0.42 higher in HSE06 (20 and 14% of G₀W₀'s gap). DD-PBE0's and HISS's differed from the RPA's by 2 and 4% of it (root mean squares).", "lab_check": "No energy or level of this defect in an amorphous film was compared with a measurement, so those and their trends with composition are unchecked. In crystals, the enthalpies of making Zn₃N₂, GaN and InN from their metals' oxides and N₂, with O₂ given off, were compared with measured ones, at 298 K and with r²SCAN's harmonic modes. HSE06's were 8% too low (0.39 eV for each N; a root mean square), which misses our bar of 0.2 eV, DD-PBE0's 8%, r²SCAN's 6% and HISS's 3%. HSE06's changes between metals were off by 22% of the measured changes, within our bar of 50%. In crystalline ZnO, the (0/−1) level's depth under the conduction edge was compared with a measured optical threshold. HSE06's was 45% too shallow (0.95 eV), which misses our bar of 0.3 eV, r²SCAN's 72%, DD-PBE0's 30% and HISS's 27%, though a threshold can overstate a level's depth. There HSE06 puts most of the neutral form's hole on N, as is observed. The level's change between oxides is unchecked. HSE06's gap of amorphous InGaZnO₄ is 21% under measured ones, and DD-PBE0's and HISS's are 8 to 9% over.", "cell": {"atoms": "In60 Ga6 Zn6 O105", "side_Å": 13.24, "film's_density_g/cm³": 6.57}, "site": "cell 3, site 150 (In3Zn), an O that was chosen at random, apart from its cell's others", "that_O_in_the_perfect_film": {"its_metals_(and_how_many_O_each_has)": "In at 2.08 Å (4 O), Zn at 2.09 Å (5 O), In at 2.11 Å (5 O), In at 2.52 Å (6 O)", "Bader_charge_e": -1.27, "electron's_potential_energy_over_the_mean_at_O_eV": -0.1, "atoms_within_3.5_Å_of_it_xyz": "O 0.00 0.00 0.00; In 0.39 -1.67 1.17; Zn 0.01 -0.51 -2.02; In -2.03 0.56 -0.09; In 0.81 2.38 0.15; O -1.31 2.36 0.86; O -2.04 -0.95 -1.77; O 2.29 -0.10 -1.75; O 0.28 2.26 -1.86; O 1.31 -0.92 2.84; O 1.54 -2.94 0.08; O 1.75 2.11 1.94; O 0.61 -2.38 -2.40"}, "cell's_gap_eV": {"r²SCAN": 0.88, "HSE06": 1.93, "DD-PBE0": 2.62, "HISS": 2.84, "HSE06, relaxed": 2.02}, "calculated_static_permittivity_in_the_correction": 14.6, "charges": [{"charge": "+1", "starting_structures": "33", "it_is": "N bonded to an O", "bonds": ["O–N at 1.482 Å"], "its_anions": [{"atom": "O", "its_metals_(and_how_many_O_each_has)": "In at 2.18 Å (6 O), In at 2.24 Å (5 O)", "Bader_charge_e": -0.88}, {"atom": "N", "its_metals_(and_how_many_O_each_has)": "Zn at 2.05 Å (4 O), In at 2.09 Å (4 O), In at 2.13 Å (4 O)", "Bader_charge_e": -0.84}], "from_the_chosen_site_Å": 0.69, "film's_change": {"furthest_move": "O by 2.41 Å", "move_over_0.5_Å": "7 O and 1 In", "bonds_broken": "5 In–O and 1 Zn–O", "bonds_made": "5 In–O"}, "atoms_within_3.5_Å_xyz": "O 0.51 0.39 0.38; N -0.51 -0.39 -0.38; In -0.42 -2.30 0.46; Zn -0.29 -0.68 -2.40; In 0.55 2.46 -0.30; In -2.42 0.53 -0.56; In 0.41 0.94 2.55; O -1.64 2.36 0.32; O 1.89 -0.20 -2.32; O -0.10 2.14 -2.36; O 1.23 -3.07 -0.55; O 1.53 2.49 1.66; O -1.32 0.10 3.22; In 3.36 0.24 -0.87", "its_own_atoms'_wavenumbers_cm⁻¹": [848, 655, 510, 398, 362, 288], "highest_filled_Kohn–Sham_level,_where_it's_over_the_valence_edge_and_lies_at_the_defect,_from_the_conduction_edge_eV": {"r²SCAN": -0.38, "HSE06": -1.27, "DD-PBE0": -1.96, "HISS": -2.11, "HSE06, relaxed": -1.21}, "formation_energy_eV": {"r²SCAN": 4.8, "HSE06": 5.06, "DD-PBE0": 5.37, "HISS": 5.89, "HSE06, relaxed": 5.1}, "of_which_the_images'_correction_in_r²SCAN_eV": 0.05, "to_add_for_a_free_energy_eV": {"against": "1 bar of N₂ and 0.2 bar of O₂"}}, {"charge": "0", "starting_structures": "8, of which 2 shared their charge with a band, or had no bond to hold it", "its_anions": [{"atom": "N", "its_metals_(and_how_many_O_each_has)": "In at 2.13 Å (3 O), Zn at 2.17 Å (4 O), In at 2.21 Å (4 O), In at 2.32 Å (5 O)", "Bader_charge_e": -1.19, "spin": 0.64}], "atoms_with_at_least_0.1_of_the_hole's_spin": [{"atom": "N", "its_metals_(and_how_many_O_each_has)": "In at 2.13 Å (3 O), Zn at 2.17 Å (4 O), In at 2.21 Å (4 O), In at 2.32 Å (5 O)", "Bader_charge_e": -1.19, "spin": 0.64, "is_the_defect's_own_atom": true}, {"atom": "O", "its_metals_(and_how_many_O_each_has)": "In at 2.11 Å (5 O), In at 2.14 Å (6 O), In at 2.19 Å (5 O), Zn at 2.24 Å (4 O)", "Bader_charge_e": -1.22, "spin": 0.11, "from_the_first_Å": 2.71, "is_the_defect's_own_atom": false}], "from_the_chosen_site_Å": 0.16, "film's_change": {"furthest_move": "O by 0.54 Å", "move_over_0.5_Å": "1 O", "bonds_broken": "1 In–O", "bonds_made": "1 In–O"}, "atoms_within_3.5_Å_xyz": "N 0.00 0.00 0.00; In 0.35 -1.77 1.13; Zn -0.09 -0.70 -2.05; In -2.15 0.46 -0.22; In 0.71 2.21 0.05; O 2.09 -0.27 -1.71; O -1.42 2.24 0.74; O 0.17 2.15 -2.06; O -2.13 -1.07 -1.87; O 1.28 -1.03 2.80; O 1.68 2.10 1.90; In 0.64 0.91 3.23; O 1.45 -3.11 0.05", "formation_energy_eV": {"r²SCAN": 4.75, "HSE06": 4.93, "DD-PBE0": 4.94, "HISS": 5.14}}, {"charge": "−1", "starting_structures": "25", "it_is": "a nitride ion", "its_anions": [{"atom": "N", "its_metals_(and_how_many_O_each_has)": "Zn at 1.98 Å (4 O), In at 2.08 Å (3 O), In at 2.11 Å (4 O), In at 2.25 Å (5 O)", "Bader_charge_e": -1.5}], "from_the_chosen_site_Å": 0.12, "film's_change": {"furthest_move": "O by 0.55 Å", "move_over_0.5_Å": "1 O", "bonds_broken": "1 In–O", "bonds_made": "1 In–O"}, "atoms_within_3.5_Å_xyz": "N 0.00 0.00 0.00; Zn 0.00 -0.70 -1.86; In 0.38 -1.67 1.18; In -2.06 0.45 -0.01; In 0.71 2.13 0.15; O -1.40 2.31 0.93; O 2.38 -0.23 -1.73; O -2.13 -1.10 -1.77; O 0.21 2.20 -2.03; O 1.32 -1.01 2.90; O 1.70 2.10 2.00; O 1.47 -3.10 0.20; O 0.58 -2.55 -2.31", "its_own_atoms'_wavenumbers_cm⁻¹": [633, 498, 494], "highest_filled_Kohn–Sham_level,_where_it's_over_the_valence_edge_and_lies_at_the_defect,_from_the_conduction_edge_eV": {"r²SCAN": -0.52, "HSE06": -1.39, "DD-PBE0": -2.07, "HISS": -2.17, "HSE06, relaxed": -1.47}, "formation_energy_eV": {"r²SCAN": 4.39, "HSE06": 4.26, "DD-PBE0": 3.97, "HISS": 4.11, "HSE06, relaxed": 4.23}, "of_which_the_images'_correction_in_r²SCAN_eV": 0.09, "to_add_for_a_free_energy_eV": {"against": "1 bar of N₂ and 0.2 bar of O₂"}}], "between_the_charges'_forms_in_r²SCAN_Å": {"+1 and 0": 0.6, "+1 and −1": 0.7, "0 and −1": 0.1}, "levels_from_the_conduction_edge_eV": {"(+1/−1)": {"r²SCAN": -0.21, "HSE06": -0.4, "DD-PBE0": -0.7, "HISS": -0.89, "HSE06, relaxed": -0.44}, "(+1/0)": {"r²SCAN": -0.05, "HSE06": -0.12, "DD-PBE0": -0.43, "HISS": -0.75}, "(0/−1)": {"r²SCAN": -0.36, "HSE06": -0.67, "DD-PBE0": -0.97, "HISS": -1.04}}, "those_levels_over_the_valence_edge_eV": {"(+1/−1)": {"r²SCAN": 0.68, "HSE06": 1.54, "DD-PBE0": 1.92, "HISS": 1.95, "HSE06, relaxed": 1.58}, "(+1/0)": {"r²SCAN": 0.83, "HSE06": 1.81, "DD-PBE0": 2.19, "HISS": 2.09}, "(0/−1)": {"r²SCAN": 0.53, "HSE06": 1.26, "DD-PBE0": 1.65, "HISS": 1.81}}, "correlation_energy_U,_the_second_electron's_level_less_the_first's_eV": {"r²SCAN": -0.31, "HSE06": -0.55, "DD-PBE0": -0.54, "HISS": -0.28}, "stablest_of_these_charges_at_the_conduction_edge,_before_any_hop": {"r²SCAN": "−1", "HSE06": "−1", "DD-PBE0": "−1", "HISS": "−1", "HSE06, relaxed": "−1"}, "those_methods_agree_on_it": true, "notes": ["At charge 0, relaxing in HSE06 led to another structure, with a move of 0.6 Å, so that has no value."], "note_on_the_runs": "A run of rough relaxations has up to four, with the time of all and the steps of the longest.", "run_times": ["rough r²SCAN relaxations of a search, in our DFT code, 33 runs (177 atoms): 94 to 1,857 s each on 4 vCPUs (AMD EPYC, Intel Xeon).", "relaxations with a learned potential, and not DFT, 2 runs (177 atoms): 8 to 9 s each on one shared H100.", "r²SCAN relaxation and single point, in our DFT code, 7 runs (177 atoms): 158 to 604 s each on 8 vCPUs (AMD EPYC, Intel Xeon).", "single points in HSE06, DD-PBE0, HISS, with the search for lower states, in our DFT code, 3 runs (177 atoms): 52 to 133 s each on one H100.", "HSE06 relaxation and single point, in our DFT code, 3 runs (177 atoms): 33 to 59 s each on one H100.", "r²SCAN force constants by finite differences, in our DFT code, 3 runs (177 atoms): 243 to 436 s each on 8 vCPUs (AMD EPYC).", "the molecule N₂ in each method, with its modes, in our DFT code (2 atoms): 176 s on 8 vCPUs (AMD EPYC 9755).", "the molecule O₂ in each method, in our DFT code (2 atoms): 82 s on one H200.", "rough r²SCAN relaxations of a search, in our DFT code (177 atoms): 65 s on 8 vCPUs (AMD EPYC).", "single points in HSE06, DD-PBE0, HISS, with the search for lower states, in our DFT code (177 atoms): 40 s on one H200.", "HSE06 relaxation and single point, in our DFT code (177 atoms): 21 s on one H200.", "single points in r²SCAN, HSE06, DD-PBE0, HISS, with the search for lower states, in our DFT code (177 atoms): 129 s on one H200.", "single points in HSE06, with the search for lower states, in our DFT code (177 atoms): 39 s on one H200."]}